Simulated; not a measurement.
{"fragment": "TiCl", "formula": "TiCl", "covered_by": "Al(CH3)*, 8 in the cell, or 5.7 a nm²", "face": "Al₃Ti(110)", "about": "Part of a network of reactions for the thermal atomic layer deposition of Al3Ti on itself. The slab was cut from the crystal at rev-vdW-DF2's lattice (a = 3.833, c = 8.610 Å), and is 8.1 Å thick, with its lowest 57% of atoms held and Al outermost. In rev-vdW-DF2 it had the lowest surface energy of 23 endings of 9 low-index faces that aren't polar, each in its smallest cell, at chemical potentials midway between those of the film's equilibria with its two neighbouring solids. In rev-vdW-DF2's tests of this slab with Cl, CO and an adatom, a finer k-mesh than the energies' moved an energy of adsorption by up to 0.03 eV (1.9%), a wider cell (where the site was the same) by 0.007 eV (0.5%), and more held layers by 0.07 eV (4.5%), where the percentages are of those energies' mean size.", "method": "Plane-wave PAW DFT in our DFT code. rev-vdW-DF2 made the structures and vibrations, from starts that learned potentials proposed, and r²SCAN+rVV10, optB88-vdW and RPBE are single points on those structures. optB88-vdW is close kin to rev-vdW-DF2, so their agreement shows little. RPBE has no dispersion, so it binds large fragments too weakly, to the slab and to each other. A star marks what is adsorbed. Energies are electronic, with no zero-point energy unless they say so. PET-MAD ran with D3 dispersion. The slab is Al66Ti18, with its lowest 48 atoms held, in a cell of 1.40 nm² by 25 Å, with a dipole correction. Its k-mesh is 2×2 shifted for structures and 3×3 shifted for energies, which are extrapolated from a Gaussian smearing of 0.2 eV. Each energy had a search for lower electronic states. rev-vdW-DF2's also tested for a magnet, and the other methods have spin only where it found one. In a bond or a structure the slab's atoms are marked (s) and the layer's (l), and z is from the slab's highest atom under the layer alone. Atoms count as bonded within 1.22 times the sum of their covalent radii plus 0.1 Å, and hollows of different stacking aren't told apart. Wavenumbers are with the slab held still, so by the reduced mass the stretch of a bond to one of its atoms is too low, by up to about half where that atom is much the lighter. The layer is held still too, so the stretch of a heavy atom's bond to one of its light atoms can be several times too low. The layer's copies are spectators, and whatever the equation names is added to them. Every structure has that same count, which stay whole on the slab but are arranged anew, and its energy is taken against the layer alone, as its own search arranged it, which needn't be the lowest way. What is added can squeeze the spectators into the rest of a small cell, which can cost more than on a wide face at this coverage. Only a metal atom that is added, bare or in a complex, may bond to spectators, and not if one of its ligands is their like. Any other bond to one counts as another species, and so as another step. Whether such a layer would form, or last at a process's temperature, isn't tested here.", "the_layer_alone_in_rev-vdW-DF2": {"copies_by_their_bonds": {"Al to 5 Al": 3, "Al to 4 Al and 1 Ti": 2, "Al to 2 Al": 2, "Al to 3 Al and 1 Ti": 1}, "contacts_of_bonding_length_between_copies": {"Al–Al": 6}}, "known_errors": ["Against 9 binding energies of H, O and small molecules on Ru, Rh and Ir, derived from measurements, the mean absolute error was 0.33 eV (29% of the mean size) in rev-vdW-DF2, 0.49 (43%) in r²SCAN+rVV10, 0.33 (29%) in optB88-vdW and 0.29 (25%) in RPBE. In rev-vdW-DF2, all of them were too strong. RPBE's error is mostly that of NH₃ and two alkanes, which it binds too weakly or not at all. In rev-vdW-DF2, 7 differences between them of over 0.2 eV (0.61 on average) were 25% off, and 100% had the right sign. So rev-vdW-DF2 missed our pass mark (0.2 eV and 25%, with differences under 50% off and 85% right in sign). Trends between faces are barely tested. No measured case had a halogen, a precursor or a large ligand, or was on Mo or a compound.", "In all 26 whole reactions that were checked against tabulated enthalpies (of metal halides, carbonyls and RuO₄), all four methods put the way from the gaseous precursor to the film too far uphill, by a mean 1.6 to 1.9 eV a molecule (47% to 57% of the mean size). Their spread doesn't show this error, and how it's shared among the steps is unknown.", "That check is of clean faces. Among spectators only two values were checked, water's binding among O on Ru and CO's barrier to burning among O on Rh (with 0.44 of a layer, against the measured 0.5), and the mean absolute error was 0.18 eV (20% of the mean size) in rev-vdW-DF2, 0.33 (37%) in r²SCAN+rVV10, 0.18 (21%) in optB88-vdW and 0.27 (30%) in RPBE. These are too few for a pass.", "A lower arrangement may exist. A fragment that is no step's reactant has seldom had such a start.", "Of 161 random states and tops on covered faces, a search twice as long from another seed found one lower by over 0.1 eV for 29 (18%), by 1.12 eV at most, and only a higher one for 25. It found one for 1 of the 2 that had none.", "In 14 random cases with no spin in the narrower cells, VASP's r²SCAN+rVV10 gave the saddles' heights over their two ends within 0.008 eV of this program's on average (1.0% of their mean size), and 0.04 eV at worst."], "search": "The learned potential PET-MAD relaxed 68 starts, and then 48 changes to the lowest. Some were set aside, as it bonded to a spectator (5 starts); a spectator broke up (2 starts). Another learned potential relaxed the lowest again. DFT relaxed 5 of the proposed structures.", "reaction": "Ti(solid) + HCl(g) → TiCl* + 0.5 H2(g)", "its_energy_eV": {"covered": {"rev-vdW-DF2": -2.06, "r²SCAN+rVV10": -2.18, "optB88-vdW": -2.12, "RPBE": -1.4, "range": "0.78 eV, 40% of their mean size (0.12 eV without RPBE)", "signs": "agree"}, "clean": {"rev-vdW-DF2": -1.54, "r²SCAN+rVV10": -1.92, "optB88-vdW": -1.62, "RPBE": -1.53}}, "rise_from_the_clean_face_eV": {"rev-vdW-DF2": -0.52, "r²SCAN+rVV10": -0.26, "optB88-vdW": -0.5, "RPBE": 0.12, "range": "0.64 eV, 183% of their mean size (0.26 eV without RPBE)", "signs": "differ, but only by RPBE's"}, "in_rev-vdW-DF2": {"bonded": "Ti to 4 Al and 1 Ti; Cl to 1 Al; Ti to a spectator's Al (×2); Ti to a spectator's C", "bonded_on_the_clean_face": "Ti to 5 Al", "bonds_to_the_slab_Å": {"Ti1–Al(s)": [2.71, 2.74, 2.86, 2.96], "Ti1–Ti(s)": [2.73], "Cl2–Al(s)": [2.43]}, "own_bonds_Å": {"Ti1–Cl2": 2.42}, "bader_charge_e": 0.15, "bader_charges_e": {"Ti1": 0.92, "Cl2": -0.77}, "work_function_eV": {"the_layer_alone": 4.36, "with_it": 4.25}, "wavenumbers_cm-1": "89 133 164 192 203 305", "to_the_nearest_spectators_Å": ["Ti1–Al(l) 2.74", "Ti1–Al(l) 2.84", "Ti1–C(l) 2.64", "Cl2–H(l) 3.78"], "structure_Å": "Ti1 0.00 0.00 1.17; Cl2 -1.21 -1.78 2.29; Ti(s) -0.06 -0.18 -1.54; Al(s) -1.38 -2.29 -0.08; Al(s) 1.41 1.93 -0.12; Al(s) 1.35 -2.14 -0.15; Al(s) -1.38 1.95 -0.16; Al(l) -0.02 2.61 2.01; Al(l) 2.83 -0.20 1.26; C(l) 0.14 1.24 3.50; H(l) -4.14 -3.98 3.22"}, "run_times": ["a search for a fragment's layers with the learned potential PET-MAD (194 atoms): 8,854 s on 16 vCPUs (AMD EPYC).", "anneals by molecular dynamics, and relaxations with a learned potential, and not DFT (124 atoms): 138 s on one shared H100.", "relaxations with a learned potential, and not DFT, 2 runs (124 to 126 atoms): 2 s each on one shared H100.", "rev-vdW-DF2 relaxation of a slab in our DFT code, 10 runs (124 to 126 atoms): 187 to 524 s each on 16 vCPUs (AMD EPYC, Intel Xeon).", "rev-vdW-DF2 single point on a slab in our DFT code, with a search for lower electronic states, 5 runs (124 to 126 atoms): 39 to 620 s each on 16 vCPUs (AMD EPYC, Intel Xeon).", "a search for a fragment's poses with the learned potential PET-MAD (86 atoms): 136 s on 16 vCPUs (AMD EPYC).", "a search for a fragment's poses among spectators with the learned potential PET-MAD (126 atoms): 974 s on 16 vCPUs (Intel Xeon).", "r²SCAN+rVV10 single point on a slab in our DFT code, with a search for lower electronic states, 2 runs (124 to 126 atoms): 127 to 178 s each on 16 vCPUs (AMD EPYC).", "optB88-vdW single point on a slab in our DFT code, with a search for lower electronic states, 2 runs (124 to 126 atoms): 47 to 97 s each on 16 vCPUs (AMD EPYC, Intel Xeon).", "RPBE single point on a slab in our DFT code, with a search for lower electronic states, 2 runs (124 to 126 atoms): 37 to 53 s each on 16 vCPUs (AMD EPYC, Intel Xeon).", "rev-vdW-DF2 force constants of an adsorbate by finite differences in our DFT code (126 atoms): 132 s on 16 vCPUs (AMD EPYC)."]}